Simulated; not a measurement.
{"series": "Permittivity and gap: a (hkl) superlattice of perovskite SrTiO₃ and BaZrO₃, with 3 and 1 planes of cations in turn, stress-free", "what_changes": "the layers' plane", "about": "These values are gathered from the members' own records, and the series may have further members that aren't given here. A pair of members is compared in the methods that have both. The methods disagree on it if two put it in opposite orders, each by more than any stated margin, and it's otherwise too close to tell if one is within that margin. Signs are counted likewise. A percentage is null where the mean size is within the margin. Agreement between methods doesn't show that they're right.", "quantities": [{"quantity": "1000 over the static permittivity normal to the layers", "methods_and_checks": ["DFT in VASP at 0 K, in small ordered cells, from structures that the learned potential PET-MAD proposed. Each functional has its own relaxations. A ferroelectric cell's permittivity is that of one frozen domain. So a dopant or strain that makes it more polar can lower it here, and yet raise it at room temperature, by bringing the Curie point nearer. No such permittivity has a check against measurements. Of the checks against measurements that bear on such cells, r²SCAN+rVV10 passed 2 and missed 2, as the members' records say. None was of a superlattice. Undoped SrTiO₃ is slightly ferroelectric here in r²SCAN+rVV10 and PBEsol, but not in the LDA, so a change that undoes this can raise its permittivity. The real crystal isn't polar even when cold, because of its ions' quantum motion, which is left out here."], "members": [{"member": "(001)", "note": "By formal charges, its ions' shifts give a polarisation in µC/cm² of 18.5 in r²SCAN+rVV10, 20.3 in PBEsol and 16.6 in the LDA. Its own record lists a doubt.", "r²SCAN+rVV10": 12.2, "PBEsol": 11.7, "LDA": 12.7}, {"member": "(110)", "note": "By formal charges, its ions' shifts give a polarisation in µC/cm² of 19.5 in r²SCAN+rVV10, 20.5 in PBEsol and 16.6 in the LDA. Its own record lists a doubt.", "r²SCAN+rVV10": 10.6, "PBEsol": 9.9, "LDA": 11.9}, {"member": "(111)", "note": "By formal charges, its ions' shifts give a polarisation in µC/cm² of 5.1 in r²SCAN+rVV10, 9.1 in PBEsol and 4 in the LDA. Its own record lists a doubt.", "r²SCAN+rVV10": 4.7, "PBEsol": 5.1, "LDA": 6.2}], "agreement": {"margin": 0.4, "all methods": {"on_each_member's_sign": {"agree": 3, "disagree": 0}, "on_each_pair's_order": {"agree": 3, "disagree": 0}}, "PBEsol against r²SCAN+rVV10": {"on_each_member's_sign": {"agree": 3, "disagree": 0}, "on_each_pair's_order": {"agree": 3, "disagree": 0}, "mean_difference": -0.267, "mean_absolute_difference_as_percent_of_the_mean_size": 5.8, "mean_absolute_difference_in_changes_between_members_as_percent_of_their_mean_size": 14.7}, "LDA against r²SCAN+rVV10": {"on_each_member's_sign": {"agree": 3, "disagree": 0}, "on_each_pair's_order": {"agree": 3, "disagree": 0}, "mean_difference": 1.1, "mean_absolute_difference_as_percent_of_the_mean_size": 12.0, "mean_absolute_difference_in_changes_between_members_as_percent_of_their_mean_size": 13.3}}}, {"quantity": "1000 over the mean static permittivity", "methods_and_checks": ["DFT in VASP at 0 K, in small ordered cells, from structures that the learned potential PET-MAD proposed. Each functional has its own relaxations. A ferroelectric cell's permittivity is that of one frozen domain. So a dopant or strain that makes it more polar can lower it here, and yet raise it at room temperature, by bringing the Curie point nearer. No such permittivity has a check against measurements. Of the checks against measurements that bear on such cells, r²SCAN+rVV10 passed 2 and missed 2, as the members' records say. None was of a superlattice. Undoped SrTiO₃ is slightly ferroelectric here in r²SCAN+rVV10 and PBEsol, but not in the LDA, so a change that undoes this can raise its permittivity. The real crystal isn't polar even when cold, because of its ions' quantum motion, which is left out here."], "members": [{"member": "(001)", "note": "By formal charges, its ions' shifts give a polarisation in µC/cm² of 18.5 in r²SCAN+rVV10, 20.3 in PBEsol and 16.6 in the LDA. Its own record lists a doubt.", "r²SCAN+rVV10": 16.3, "PBEsol": 16.2, "LDA": 14.1}, {"member": "(110)", "note": "By formal charges, its ions' shifts give a polarisation in µC/cm² of 19.5 in r²SCAN+rVV10, 20.5 in PBEsol and 16.6 in the LDA. Its own record lists a doubt.", "r²SCAN+rVV10": 10.8, "PBEsol": 7.2, "LDA": 9.4}, {"member": "(111)", "note": "By formal charges, its ions' shifts give a polarisation in µC/cm² of 5.1 in r²SCAN+rVV10, 9.1 in PBEsol and 4 in the LDA. Its own record lists a doubt.", "r²SCAN+rVV10": 2.1, "PBEsol": 2.3, "LDA": 4.8}], "agreement": {"margin": 0.4, "all methods": {"on_each_member's_sign": {"agree": 3, "disagree": 0}, "on_each_pair's_order": {"agree": 3, "disagree": 0}}, "PBEsol against r²SCAN+rVV10": {"on_each_member's_sign": {"agree": 3, "disagree": 0}, "on_each_pair's_order": {"agree": 3, "disagree": 0}, "mean_difference": -1.17, "mean_absolute_difference_as_percent_of_the_mean_size": 13.4, "mean_absolute_difference_in_changes_between_members_as_percent_of_their_mean_size": 26.8}, "LDA against r²SCAN+rVV10": {"on_each_member's_sign": {"agree": 3, "disagree": 0}, "on_each_pair's_order": {"agree": 3, "disagree": 0}, "mean_difference": -0.3, "mean_absolute_difference_as_percent_of_the_mean_size": 21.6, "mean_absolute_difference_in_changes_between_members_as_percent_of_their_mean_size": 34.5}}}, {"quantity": "the permittivity between fields of ±1 MV/cm normal to the layers", "methods_and_checks": ["DFT in VASP at 0 K, in small ordered cells, from structures that the learned potential PET-MAD proposed. Each functional has its own relaxations. Of the checks against measurements that bear on such cells, r²SCAN+rVV10 passed none and missed 1, as the members' records say. None was of a superlattice."], "members": [{"member": "(001)", "note": "Its own record lists a doubt.", "r²SCAN+rVV10": 80.3, "PBEsol": 84.5, "LDA": 78.7}, {"member": "(110)", "note": "Its own record lists a doubt.", "r²SCAN+rVV10": 91.6, "PBEsol": 96.4, "LDA": 82.3}, {"member": "(111)", "note": "The field switches it in PBEsol. Its own record lists a doubt.", "r²SCAN+rVV10": 190.0, "PBEsol": 244.0, "LDA": 162.0}], "agreement": {"margin": 4.9, "all methods": {"on_each_member's_sign": {"agree": 3, "disagree": 0}, "on_each_pair's_order": {"agree": 2, "disagree": 0, "too_close_to_tell": 1}}, "PBEsol against r²SCAN+rVV10": {"on_each_member's_sign": {"agree": 3, "disagree": 0}, "on_each_pair's_order": {"agree": 3, "disagree": 0}, "mean_difference": 21.0, "mean_absolute_difference_as_percent_of_the_mean_size": 17.4, "mean_absolute_difference_in_changes_between_members_as_percent_of_their_mean_size": 45.4}, "LDA against r²SCAN+rVV10": {"on_each_member's_sign": {"agree": 3, "disagree": 0}, "on_each_pair's_order": {"agree": 2, "disagree": 0, "too_close_to_tell": 1}, "mean_difference": -13.0, "mean_absolute_difference_as_percent_of_the_mean_size": 10.7, "mean_absolute_difference_in_changes_between_members_as_percent_of_their_mean_size": 24.1}}}, {"quantity": "the gap, in eV", "methods_and_checks": ["DFT in VASP at 0 K, in small ordered cells, from structures that the learned potential PET-MAD proposed. Each functional has its own relaxations, but for the hybrids and any G₀W₀, which are on the r²SCAN+rVV10 structures. Of the checks against measurements that bear on such cells, HSE06 passed 1 and missed none, as the members' records say. None was of a superlattice."], "members": [{"member": "(001)", "note": "Its own record lists a doubt.", "r²SCAN+rVV10": 2.73, "PBEsol": 2.41, "LDA": 2.23, "HSE06": 3.86, "dielectric-dependent hybrid": 3.96}, {"member": "(110)", "note": "Its own record lists a doubt.", "r²SCAN+rVV10": 2.59, "PBEsol": 2.2, "LDA": 2.21, "HSE06": 3.72, "dielectric-dependent hybrid": 3.81}, {"member": "(111)", "note": "Its own record lists a doubt.", "r²SCAN+rVV10": 2.59, "PBEsol": 2.26, "LDA": 2.23, "HSE06": 3.71, "dielectric-dependent hybrid": 3.72}], "agreement": {"margin": 0.02, "all methods": {"on_each_member's_sign": {"agree": 3, "disagree": 0}, "on_each_pair's_order": {"agree": 0, "disagree": 1, "too_close_to_tell": 2}}, "PBEsol against r²SCAN+rVV10": {"on_each_member's_sign": {"agree": 3, "disagree": 0}, "on_each_pair's_order": {"agree": 2, "disagree": 0, "too_close_to_tell": 1}, "mean_difference": -0.347, "mean_absolute_difference_as_percent_of_the_mean_size": 13.1, "mean_absolute_difference_in_changes_between_members_as_percent_of_their_mean_size": 50.0}, "LDA against r²SCAN+rVV10": {"on_each_member's_sign": {"agree": 3, "disagree": 0}, "on_each_pair's_order": {"agree": 0, "disagree": 0, "too_close_to_tell": 3}, "mean_difference": -0.413, "mean_absolute_difference_as_percent_of_the_mean_size": 15.7, "mean_absolute_difference_in_changes_between_members_as_percent_of_their_mean_size": 100.0}, "HSE06 against r²SCAN+rVV10": {"on_each_member's_sign": {"agree": 3, "disagree": 0}, "on_each_pair's_order": {"agree": 2, "disagree": 0, "too_close_to_tell": 1}, "mean_difference": 1.13, "mean_absolute_difference_as_percent_of_the_mean_size": 42.7, "mean_absolute_difference_in_changes_between_members_as_percent_of_their_mean_size": 7.1}, "dielectric-dependent hybrid against r²SCAN+rVV10": {"on_each_member's_sign": {"agree": 3, "disagree": 0}, "on_each_pair's_order": {"agree": 2, "disagree": 0, "too_close_to_tell": 1}, "mean_difference": 1.19, "mean_absolute_difference_as_percent_of_the_mean_size": 45.3, "mean_absolute_difference_in_changes_between_members_as_percent_of_their_mean_size": 71.4}}}]}